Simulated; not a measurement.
{"formula": "Ag3UI2Cl6", "space_group": "C2/m", "property": "magnetic ground state among collinear orders", "method": {"name": "r²SCAN+U (U = 1 eV on uranium)", "program": "dft", "known_error": "On oxides and halides of Ce and uranium we have tested it on only two measured magnets, which are too few to give its error."}, "notes": ["The moments are spins alone, and a site's is that within a sphere whose radius is about 0.4 of its atom's shortest bond.", "A label such as Cl1 counts that element's sites, in the structure's order.", "The values with spin–orbit coupling rest on a further run, with no atom moved and the spins started along c. All the others leave it out. A small change in an actinide's spin doesn't show that the coupling matters little.", "The moments on uranium are the spins alone, without the orbital moment, which opposes the spin and is usually as large or larger. The real moments on uranium, and their order, may be quite different, or they may vanish.", "In our tests on UO₂, CeO₂ and CeF₃, the gap in r²SCAN+U was about 1 to 3 eV too narrow (against the measured gaps in Chen and Kaltsoyannis, J. Phys. Chem. C 126, 11426, 2022; Lukens et al., Chemical Science, 2023; and Itoh et al., Journal of Luminescence, 2009).", "With spin–orbit coupling a gap in r²SCAN+U is usually too narrow, so it needn't be nearer the real one than the gap without."], "caution": "Some of these results are doubtful; see the notes after them.", "values": {"magnetic_order": "ferromagnetic", "kind_of_order_is_decided_in_this_method": false, "net_moment_μB_per_formula_unit": 1.0, "magnetisation_T": 0.032, "site_moments_μB": {"U": 1.16, "Cl1": -0.04, "Cl2": -0.04}, "with_spin_orbit": {"sizes_of_spin_moments_μB": {"U": 1.05}, "net_spin_moment_μB_per_formula_unit": 0.93}, "without_it_on_the_same_k_points": {"sizes_of_spin_moments_μB": {"U": 1.16}, "net_spin_moment_μB_per_formula_unit": 1.0}, "list_of_orders": [{"order": "spins opposed in all of the U–U pairs at 6.14 Å, none at 8.05 Å and none at 8.47 Å", "energy_meV_per_magnetic_atom": -0.2}, {"order": "spins opposed in none of the U–U pairs at 6.14 Å, none at 8.05 Å and all at 8.47 Å", "energy_meV_per_magnetic_atom": -0.1}, {"order": "spins opposed in none of the U–U pairs at 6.14 Å, all at 8.05 Å and half at 8.47 Å", "energy_meV_per_magnetic_atom": -0.1}, {"order": "parallel spins", "energy_meV_per_magnetic_atom": 0}]}, "structure": {"cell": {"a": 14.905, "b": 8.053, "c": 6.14, "beta": 97}, "sites": [["Ag", "2a", 0, 0, 0], ["Ag", "4f", 0.25, 0.25, 0.5], ["U", "2d", 0, 0.5, 0.5], ["I", "4i", 0.1754, 0, 0.2259], ["Cl", "4i", 0.3701, 0, 0.7344], ["Cl", "8j", 0.0773, 0.273, 0.742]], "relaxed_in": "r²SCAN+U (U = 1 eV on uranium)", "starting_structure": "a calculated one from the Alexandria database"}, "ground_state": {"method": "r²SCAN+U", "program": "dft", "energy_above_hull_meV_per_atom": 33}, "notes_on_the_results": {"notes": ["By their coarse meshes of k-points, the list's energies can be several meV off.", "The lowest orders that were compared lie within 1 meV per magnetic atom of each other, so in this method the crystal would order only below about 10 K, if at all, unless other pairs of spins couple more strongly.", "The magnetic order is undecided, since the lowest states are too close to rank with confidence. One of them has opposed spins and no net moment, and the values are for another.", "No state is clearly lower than this one, of those found from 11 collinear starts. The list's distances and energies, per U, are from rougher runs with fewer k-points, on the structure relaxed from parallel spins. With the full k-points, and relaxed only where that promised a gain, the best other state lies 0.2 meV per U lower. That is so slight that parallel spins are shown by convention. The list leaves out further states, from 0.0 up.", "The electrons with a U may settle in several states, and this is the lowest that a search found in this cell."]}}